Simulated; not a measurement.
{"formula": "Rh2FeGe", "space_group": "I4/mmm", "property": "magnetic moments under pressure", "method": {"name": "r²SCAN, from cells of slightly less and more volume with the shape and atoms relaxed, at 0 K", "program": "dft", "known_error": "In our tests of r²SCAN on three strongly magnetic metals, the net moment's fall with pressure was within 12% of the measured one in two of them, but three times too small in YFe₂, and in 29 crystals whose d ln m/d ln V was 1 or more, another meta-GGA found no magnetic order in half, and typically differed by a factor of two in the rest."}, "notes": ["The remaining notes are on the crystal's structure and ground state.", "r²SCAN puts the magnetic metals Cr, Fe and Co too low in energy beside many of their compounds, so one that has been made can seem unstable, most of all where that element is among its competing phases.", "r²SCAN can give a metal moments that are too large, or that the real one lacks, and can choose the wrong order."], "caution": "The crystal's structure or ground state is in some doubt; see the notes after the results.", "values": {"log_moment_slope_with_log_volume": 0.31, "hydrostatic_bulk_modulus_GPa": 221}, "structure": {"cell": {"a": 3.994, "c": 6.758}, "sites": [["Rh", "4d", 0, 0.5, 0.25], ["Fe", "2a", 0, 0, 0], ["Ge", "2b", 0, 0, 0.5]], "relaxed_in": "r²SCAN", "starting_structure": "a calculated one from the Alexandria database"}, "ground_state": {"method": "r²SCAN", "program": "dft", "energy_above_hull_meV_per_atom": 9, "magnetic_order": "ferromagnetic"}, "notes_on_the_results": {"notes": ["With 2% less and more volume (steps of 0.02 in ln V), and the shape and atoms relaxed, in the same magnetic order, the pressure changes by +4.65 and −4.21 GPa, which is a bulk modulus of 221 GPa. Each 1% of volume changes a by 0.34% and c by 0.33%.", "The integral of the spin density's size, which is 1.11 μB per atom, changes by −0.62% when squeezed and by +0.62% when stretched, so d ln m/d ln V is 0.31. The net moment changes by −0.015 and +0.015 μB per formula unit.", "The remaining notes are on the crystal's structure and ground state.", "Learned potentials relaxed some other structures of this formula and put them higher, and DFT didn't calculate them, so one may still be lower."]}, "run_times": {"this_property": ["r²SCAN relaxation in a fixed cell, 5 runs (4 atoms, 3,888 k-points, spin-polarised, 1 step): 9 to 13 s each on 16 vCPUs (AMD EPYC), summing to 54 s."]}}